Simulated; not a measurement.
{"material": "amorphous SiO₂/largely crystalline HfO₂ with an oxide layer of 75% Ta and 25% Ca", "family": "dipole layers between amorphous silica and largely crystalline hafnia", "design": {"dopant": "Ca", "codopant": "Ta", "share": 75}, "added_cations_1e14_per_cm2": {"Ca": 1.81, "Ta": 5.44}, "method": "Learned potentials made this structure. NEP89 quenched the two films, and PET-MAD relaxed them, and then, with every mass set to 25 u, melted the middle of the stack at 5000 K, held it at 3200 K for 4.5 ps, cooled it to 1400 K in 9 ps and then to 100 K, and relaxed it. r²SCAN at 500 eV (PAW, Γ point, dipole correction) then relaxed it for up to 12 steps, towards 0.12 eV/Å. Atoms tagged 0 stayed where the potentials put them, and those tagged 2 moved as one body. The undoped stacks' and crystalline oxides' values were calculated beforehand in the DFT code, with the same PAW files. A threshold shift is the vacuum step of a blank, which is the same stack with a layer of HfO₂, less this stack's.", "check_against_measurements": "This method missed its check: for six elements, differences between mean shifts were 0.32 V off, where 0.25 was allowed and predicting no change gives 0.44. That supports a large change's direction, and not its size. The other quantities are unchecked. No measured shift was compared for Ca.", "limits": "There is no silicon channel, gate metal or fixed charge, and the layer was put at the interface by hand. The potentials have no explicit long-range electrostatics. PET-MAD's energies favour large dipoles more than r²SCAN's do, so it probably exaggerates differences between layers. The slab's free faces can set its gap. The melt's height is fixed by an assumed volume for each oxide, which the added thickness mostly repeats.", "note": "This is one small glass. Its step scatters from glass to glass by 0.6 to 1.2 V, depending on the layer, so only the mean of many is a prediction. A state's shares are as the DFT code divides it among the atoms, and another division would give other shares.", "zero_of_the_shifts": "The blank only adds HfO₂ to HfO₂, which should shift nothing, yet its vacuum step lies 0.26 ± 0.05 V from that of the stack with no layer, for an unknown cause. So the zero of these shifts is unsure by about that much, and those from the blank were mostly more negative than the measured ones.", "threshold_shift_of_all_cells_V": {"mean": -0.268, "standard_error": 0.07, "cells": 128, "mean_from_the_stack_with_no_layer": -0.003}, "r2SCAN": {"vacuum_step_hafnia_less_silica_eV": -0.643, "slab_gap_eV": 3.739, "highest_filled_state_shares": {"Si": 0.06, "O": 0.93, "Hf": 0.0, "Ta": 0.0, "Ca": 0.01}, "lowest_empty_state_shares": {"Si": 0.0, "O": 0.41, "Hf": 0.59, "Ta": 0.01, "Ca": 0.0}, "threshold_shift_V": -0.897, "largest_force_left_eV_per_angstrom": 0.086, "dopants": {"Ca": {"effective_coordination_number": 5.56, "oxygen_bond_angstrom": 2.391, "share_of_its_oxygens_on_Si": 0.33, "share_of_its_oxygens_on_Hf": 0.67}, "Ta": {"effective_coordination_number": 4.52, "oxygen_bond_angstrom": 1.899, "share_of_its_oxygens_on_Si": 0.41, "share_of_its_oxygens_on_Hf": 0.52}}, "Si_O_Si_bridges": 40, "oxygens_on_one_Si": 16, "O_O_bonds": 0}, "structure_from_the_learned_potentials": {"cell_angstrom": [10.5, 10.5, 30.0], "elements": "Si O Si O O O O Si Si Si O Si Si O O O O O Si O O O Si Si O O Si O O Si Si O Si O O O O O Si O O Si O O O O O Si Si O O O O Si Si O O O O O O Si Si O O O O Si O Si O O O Hf Hf O Hf Hf O Hf Hf O O O O O O O O O Hf Hf Hf O O O O O O O Hf Hf Hf Hf O O O O Hf O O O Hf O O Hf O O O O O Hf O O O O O Hf O O O O Hf O Hf Hf Hf Hf O O O O O Hf O O Ta Ta Ta O O O Ca O Ta O O O O O Ta O O Ta O Ca O O O", "tags": "1111100100001101100111010101011000010011100001010010110000011100101110112221112112112111112221111212111212121111121222121121221211121111121112211111111111111111111111111", "positions_angstrom": [[6.067, 5.98, 9.578], [0.536, 1.042, 12.469], [1.828, 4.41, 10.854], [3.26, 5.274, 10.746], [7.344, 0.199, 10.148], [4.228, 0.771, 6.185], [3.615, 0.023, 8.539], [9.997, 6.086, 10.224], [8.544, 1.323, 6.301], [1.654, 8.799, 6.805], [7.317, 7.693, 6.282], [6.32, 3.353, 6.337], [8.244, 3.735, 11.329], [6.115, 0.95, 12.273], [10.498, 6.438, 8.726], [6.51, 6.336, 11.091], [8.852, 4.935, 10.396], [3.289, 8.769, 6.636], [4.272, 9.977, 7.154], [4.846, 6.964, 9.275], [1.002, 9.204, 11.694], [5.407, 5.68, 14.127], [1.027, 1.058, 6.016], [5.964, 2.922, 9.436], [3.034, 5.487, 8.202], [3.999, 10.132, 11.49], [7.544, 6.204, 6.925], [8.601, 0.523, 12.654], [8.376, 9.32, 8.165], [7.344, 0.092, 11.784], [9.678, 1.698, 13.045], [3.107, 3.1, 7.311], [0.102, 6.146, 7.146], [7.594, 2.522, 5.752], [7.888, 10.376, 5.885], [6.864, 6.149, 16.067], [9.104, 5.886, 6.618], [1.35, 9.315, 8.347], [4.664, 1.138, 11.605], [9.839, 0.121, 10.066], [0.769, 5.663, 11.068], [2.081, 4.222, 7.846], [1.308, 1.248, 7.622], [0.946, 4.78, 6.839], [2.177, 1.953, 5.238], [3.96, 1.975, 12.781], [8.712, 1.345, 7.945], [5.402, 6.612, 15.46], [7.343, 9.203, 6.885], [6.665, 4.953, 6.344], [9.439, 2.887, 11.96], [1.139, 9.95, 5.758], [7.086, 9.028, 12.151], [3.388, 6.328, 9.523], [8.544, 0.18, 9.069], [5.803, 9.532, 7.277], [6.145, 2.661, 7.815], [0.892, 7.412, 6.497], [7.179, 6.339, 8.504], [7.404, 4.223, 12.613], [1.508, 3.791, 9.337], [0.558, 0.178, 11.135], [2.012, 0.276, 8.733], [4.918, 3.121, 5.5], [4.865, 1.981, 10.204], [10.025, 1.533, 5.656], [1.797, 0.737, 10.237], [3.664, 1.684, 14.35], [5.537, 4.476, 9.499], [3.613, 2.255, 6.011], [7.36, 2.861, 10.274], [2.285, 8.384, 15.721], [1.994, 9.691, 22.913], [9.0, 8.019, 24.043], [0.261, 5.583, 22.435], [8.699, 5.448, 18.616], [8.951, 2.705, 21.847], [9.691, 1.522, 16.574], [9.01, 4.593, 22.94], [4.044, 4.362, 19.205], [5.609, 7.48, 20.078], [7.251, 6.774, 24.171], [2.043, 4.253, 18.715], [7.265, 1.345, 21.68], [5.498, 1.627, 23.618], [7.605, 1.082, 16.634], [7.303, 8.62, 20.264], [5.555, 5.632, 18.951], [3.587, 6.192, 20.452], [5.372, 0.844, 18.325], [3.741, 0.292, 23.45], [7.242, 0.291, 23.462], [5.498, 8.028, 24.037], [5.551, 8.414, 18.293], [5.481, 3.082, 19.838], [0.271, 5.962, 17.703], [0.07, 1.149, 21.597], [3.753, 9.214, 24.753], [4.063, 3.214, 17.466], [9.001, 1.623, 23.633], [0.372, 0.183, 19.822], [2.144, 3.406, 16.747], [3.705, 0.239, 19.484], [3.761, 5.586, 22.433], [3.968, 8.846, 20.343], [2.0, 1.627, 23.615], [6.873, 3.424, 17.63], [1.989, 7.12, 22.236], [8.884, 6.382, 16.748], [3.968, 1.088, 21.52], [6.398, 3.244, 15.169], [1.969, 9.649, 19.322], [2.013, 2.628, 21.771], [5.511, 4.6, 22.93], [7.319, 6.116, 20.534], [0.24, 0.289, 23.46], [5.491, 7.119, 22.231], [3.75, 6.772, 24.174], [8.672, 7.974, 18.018], [0.246, 9.209, 24.762], [10.493, 8.739, 20.345], [7.189, 4.251, 19.356], [7.24, 9.212, 24.762], [3.652, 3.708, 21.292], [2.01, 4.597, 22.932], [0.251, 6.768, 24.18], [7.241, 3.768, 21.453], [7.266, 5.584, 22.433], [0.359, 3.68, 21.266], [8.821, 4.75, 15.433], [2.436, 7.332, 18.15], [5.499, 9.692, 22.901], [4.09, 8.312, 17.014], [1.826, 5.127, 15.592], [10.484, 4.378, 19.091], [8.918, 7.449, 19.966], [5.544, 2.666, 21.862], [1.997, 8.023, 24.042], [9.302, 7.398, 10.921], [0.291, 6.136, 20.398], [8.95, 3.133, 19.773], [9.003, 7.116, 22.235], [8.994, 9.687, 22.916], [2.057, 7.749, 20.131], [9.596, 0.544, 18.431], [3.256, 10.163, 17.321], [7.23, 4.714, 14.491], [2.79, 8.637, 11.588], [1.432, 6.729, 16.436], [10.342, 7.253, 15.641], [10.494, 10.194, 15.924], [2.592, 0.417, 14.35], [7.387, 9.886, 18.287], [10.466, 3.272, 17.367], [1.837, 10.278, 15.934], [4.106, 6.307, 16.412], [4.823, 1.233, 15.389], [1.92, 3.622, 12.181], [5.316, 8.233, 15.427], [2.614, 7.68, 9.98], [7.778, 7.322, 12.022], [2.993, 3.028, 14.903], [2.06, 1.568, 19.923], [5.939, 2.016, 16.806], [8.039, 6.652, 13.645], [3.154, 4.926, 13.517], [9.68, 2.031, 14.595], [1.507, 1.506, 16.748], [3.124, 7.433, 12.831]]}, "structure_after_r2SCAN": {"cell_angstrom": [10.5, 10.5, 30.0], "elements": "Si O Si O O O O Si Si Si O Si Si O O O O O Si O O O Si Si O O Si O O Si Si O Si O O O O O Si O O Si O O O O O Si Si O O O O Si Si O O O O O O Si Si O O O O Si O Si O O O Hf Hf O Hf Hf O Hf Hf O O O O O O O O O Hf Hf Hf O O O O O O O Hf Hf Hf Hf O O O O Hf O O O Hf O O Hf O O O O O Hf O O O O O Hf O O O O Hf O Hf Hf Hf Hf O O O O O Hf O O Ta Ta Ta O O O Ca O Ta O O O O O Ta O O Ta O Ca O O O", "tags": "1111100100001101100111010101011000010011100001010010110000011100101110112221112112112111112221111212111212121111121222121121221211121111121112211111111111111111111111111", "positions_angstrom": [[6.046, 6.018, 9.571], [0.49, 1.118, 12.428], [1.774, 4.418, 10.84], [3.21, 5.282, 10.742], [7.322, 0.217, 10.122], [4.228, 0.771, 6.185], [3.615, 0.023, 8.539], [9.965, 6.134, 10.218], [8.544, 1.323, 6.301], [1.654, 8.799, 6.805], [7.317, 7.693, 6.282], [6.32, 3.353, 6.337], [8.206, 3.796, 11.256], [6.062, 1.033, 12.231], [10.498, 6.438, 8.726], [6.494, 6.436, 11.062], [8.785, 5.016, 10.341], [3.289, 8.769, 6.636], [4.272, 9.977, 7.154], [4.812, 6.981, 9.254], [0.964, 9.242, 11.715], [5.284, 5.872, 13.852], [1.027, 1.058, 6.016], [5.94, 2.951, 9.419], [3.034, 5.487, 8.202], [4.009, 10.132, 11.436], [7.544, 6.204, 6.925], [8.555, 0.663, 12.588], [8.376, 9.32, 8.165], [7.297, 0.171, 11.764], [9.643, 1.832, 12.941], [3.107, 3.1, 7.311], [0.102, 6.146, 7.146], [7.594, 2.522, 5.752], [7.888, 10.376, 5.885], [6.616, 6.326, 15.867], [9.104, 5.886, 6.618], [1.35, 9.315, 8.347], [4.615, 1.158, 11.546], [9.833, 0.123, 10.056], [0.716, 5.668, 11.069], [2.081, 4.222, 7.846], [1.308, 1.248, 7.622], [0.946, 4.78, 6.839], [2.177, 1.953, 5.238], [3.835, 1.996, 12.66], [8.712, 1.345, 7.945], [5.199, 6.813, 15.175], [7.343, 9.203, 6.885], [6.665, 4.953, 6.344], [9.456, 2.991, 11.825], [1.139, 9.95, 5.758], [7.077, 9.119, 12.181], [3.358, 6.341, 9.526], [8.544, 0.18, 9.069], [5.803, 9.532, 7.277], [6.145, 2.661, 7.815], [0.892, 7.412, 6.497], [7.179, 6.339, 8.504], [7.336, 4.246, 12.529], [1.488, 3.794, 9.323], [0.537, 0.206, 11.132], [2.012, 0.276, 8.733], [4.918, 3.121, 5.5], [4.831, 2.005, 10.148], [10.025, 1.533, 5.656], [1.795, 0.734, 10.237], [3.451, 1.726, 14.207], [5.522, 4.509, 9.507], [3.613, 2.255, 6.011], [7.349, 2.882, 10.22], [2.002, 8.498, 15.524], [1.703, 9.87, 22.694], [8.709, 8.199, 23.825], [-0.03, 5.762, 22.216], [8.431, 5.6, 18.402], [8.658, 2.882, 21.638], [9.425, 1.641, 16.405], [8.718, 4.773, 22.722], [3.76, 4.497, 19.012], [5.324, 7.628, 19.854], [6.959, 6.954, 23.952], [1.77, 4.414, 18.505], [6.976, 1.524, 21.468], [5.207, 1.807, 23.399], [7.346, 1.238, 16.432], [7.02, 8.777, 20.042], [5.256, 5.774, 18.732], [3.304, 6.362, 20.242], [5.107, 0.96, 18.134], [3.45, 0.471, 23.232], [6.951, 0.471, 23.243], [5.206, 8.207, 23.818], [5.263, 8.541, 18.07], [5.205, 3.224, 19.632], [0.015, 6.126, 17.513], [-0.209, 1.33, 21.383], [3.461, 9.393, 24.535], [3.784, 3.314, 17.303], [8.709, 1.803, 23.415], [0.087, 0.333, 19.626], [1.863, 3.468, 16.59], [3.414, 0.38, 19.278], [3.469, 5.766, 22.215], [3.691, 9.009, 20.137], [1.708, 1.807, 23.397], [6.59, 3.574, 17.424], [1.698, 7.3, 22.018], [8.646, 6.55, 16.53], [3.666, 1.256, 21.306], [6.017, 3.4, 14.989], [1.68, 9.794, 19.116], [1.72, 2.792, 21.553], [5.22, 4.78, 22.712], [7.031, 6.281, 20.308], [-0.052, 0.469, 23.242], [5.2, 7.299, 22.012], [3.459, 6.952, 23.955], [8.408, 8.128, 17.801], [-0.045, 9.389, 24.543], [10.196, 8.906, 20.139], [6.913, 4.405, 19.14], [6.948, 9.392, 24.543], [3.363, 3.877, 21.086], [1.718, 4.777, 22.713], [-0.04, 6.948, 23.961], [6.951, 3.944, 21.248], [6.974, 5.763, 22.214], [0.069, 3.856, 21.048], [8.524, 4.782, 15.408], [2.226, 7.46, 17.925], [5.208, 9.872, 22.683], [3.84, 8.464, 16.754], [1.574, 5.175, 15.435], [10.207, 4.529, 18.886], [8.638, 7.606, 19.748], [5.256, 2.842, 21.652], [1.705, 8.202, 23.823], [9.302, 7.466, 10.896], [0.011, 6.31, 20.181], [8.657, 3.283, 19.562], [8.712, 7.296, 22.017], [8.703, 9.866, 22.697], [1.78, 7.899, 19.904], [9.31, 0.66, 18.236], [2.981, 10.274, 17.121], [7.0, 4.801, 14.369], [2.753, 8.674, 11.578], [1.217, 6.808, 16.238], [10.135, 7.337, 15.41], [10.181, 10.325, 15.684], [2.374, 0.47, 14.188], [7.107, 10.015, 18.076], [10.229, 3.382, 17.208], [1.53, 10.375, 15.745], [3.845, 6.472, 16.043], [4.615, 1.271, 15.23], [1.845, 3.627, 12.162], [5.108, 8.43, 15.184], [2.579, 7.692, 9.981], [7.766, 7.418, 11.989], [2.761, 3.051, 14.779], [1.769, 1.727, 19.698], [5.665, 2.138, 16.64], [8.004, 6.682, 13.581], [3.03, 4.989, 13.496], [9.574, 2.245, 14.465], [1.221, 1.568, 16.615], [3.049, 7.476, 12.826]]}, "run_times": ["melt and quench of 2 cells with the learned potential PET-MAD, 64 runs (169 atoms): 2,121 to 4,996 s each on 4 vCPUs (AMD EPYC, Intel Xeon).", "r²SCAN relaxation, 128 runs (169 atoms): 104 to 1,045 s each on 16 vCPUs (AMD EPYC, Intel Xeon).", "HSE06 single point, 4 runs (169 atoms): 406 to 755 s each on 16 vCPUs (AMD EPYC)."]}